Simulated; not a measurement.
{"film": "Ru", "face": "Ru(10-15)", "precursor": "Ru(Me-amd)2(CO)2", "co_reactants": ["NH3"], "abbreviations": {"HMe-amd": "N,N'-dimethylacetamidine, C4H10N2", "Me-amd": "N,N'-dimethylacetamidinate, C4H9N2"}, "about": "A calculated cycle of thermal atomic layer deposition (ALD), in growth on one face of the film itself, so it says nothing of nucleation on another material. Its values are calculated, and use a measurement only where they say so. The precursor and the process may never have been tried, and volatility wasn't calculated. * marks an adsorbed species, (g) a gas and (s) a solid. Formulas show which atoms are joined, and no multiple bonds.", "caveat": "In rev-vdW-DF2's tests of this slab with Cl, CO and an adatom, a finer k-mesh than the energies' moved an energy of adsorption by up to 0.01 eV (0.6%), a wider cell (where the site was the same) by 0.01 eV (0.6%), and more held layers by 0.13 eV (7.0%), where the percentages are of those energies' mean size.", "series": ["Thermal ALD on Ru(10-15) with NH3, in which the metal's precursor changes", "Thermal ALD on Ru(10-15) from Ru(Me-amd)2(CO)2, in which the co-reactant changes", "Thermal ALD from Ru(Me-amd)2(CO)2 and NH3, in which the film or its face changes"], "conditions": "Ru(Me-amd)2(CO)2 at 10 Pa for 2 s, then NH3 at 100 Pa for 10 s, each followed by 5 s in vacuum.", "method": {"slab": "The slab was cut from the crystal at rev-vdW-DF2's lattice (a = 2.711, c = 4.276 Å), and is 7.2 Å thick, with its lowest 50% of atoms held. It has narrow (0001) terraces, between steps of both close-packed sorts.", "dft": "Plane-wave PAW DFT in our DFT code. Each adsorbed fragment and each step was calculated alone on a slab about 11 to 14 Å wide. Learned potentials proposed poses and paths, and rev-vdW-DF2 gave the structures and the adsorbates' harmonic vibrations. r²SCAN+rVV10, optB88-vdW and RPBE are single points on those. optB88-vdW is close kin to rev-vdW-DF2, so their agreement shows little. RPBE has no dispersion, and can leave a molecule unbound on those structures, which acts as a false barrier to its landing, so its kinetics means little for bulky precursors.", "network": "The steps were listed by rule: the loss of each ligand, the scissions of small fragments, chosen transfers of H and of ligands, and the ways to volatile products. A step outside that list may be faster. A metal complex or silane that any of our cycles doses is taken only in the pose in which it lands, even where a step makes it on the face. Some have a form that is lower by 0.2 to about 2 eV, so such a step can be far too slow. A larger ligand breaks down only by the one or two routes that a rough search with the learned potential PET-MAD found easiest, and takes H in one order. That choice matters: for one Ru precursor, adding other cycles' carbon fragments cut the growth 7 to 600 times, and the precursor's own deposition thousands of times.", "rates": "Harmonic transition-state theory, on the adsorbates' own modes less a saddle's lowest, with those under 50 cm⁻¹ raised to that, and ideal gases with their full entropy. There's no tunnelling, and equivalent paths count once. Diffusion and a molecule's landing in its adsorbed state are assumed to have no barrier. An atom joins or leaves a solid, with no barrier, as a bare adatom. On a flat face a lone one usually lies well above the solid, so the last ligand may leave more easily at a real step or island. A metal atom can also do so with one of the face's O, as at a kink, and in a further run with one halogen. Either can give etching, which may or may not be real. Where DFT's layers of a compound film's own elements, or of Al or Zn, gather into islands, atoms also pass straight between those and the solids, which can speed etching as well as growth, though a step's values are a lone adatom's. Other atoms first have to leave theirs.", "simulation": "Our own mean-field rate equations, with 15 sites a nm² and nothing fitted to measurements, ran from the clean face for up to 100 cycles. Residues can go on building up for thousands, so even a growth that isn't marked as still changing may later fall, or stop. By-products never return, one with a metal, Si or B but no C or H leaves no faster than its vapour pressure in that functional allows (where it isn't also a reactant, and the calculated solids and 100 Pa of O2 can make it up; RPBE's is often many powers of ten above the others', and can give false etching), and the face keeps its structure. In a cycle, residues stay on top and block the face, and a solid that their chemical potentials favour is only noted. The precursor was also run by itself, on the steps that all its cycles on this face share, and once more with its metal's carbides, nitrides, oxides and phosphides free to grow and one atomic layer of the film within reach. Any carbon of its own can also become graphite, with no barrier, in a third such run, and in no other. In those three its own O, and its N except on a nitride, are crowded as its other fragments are. No other solid has a surface of its own, so the model can miss the growth of an oxide that ends a real window. The cycles ended sooner only where they repeated exactly, or were very slow to integrate. Any others are marked as still changing if their deposit varied by over 5% plus 0.005 atoms a nm² in the last 30, unless they swing. A swing's mean can depend on the time steps. Bare foreign adatoms that are under 1e-20 a site name no solid, unless the face also holds islands of them, or bare carbon chains.", "crowding": "A fragment's binding weakens as in DFT's layers of it, or of one with the same two or more atoms other than H, and steeply beyond the densest, which a small cell can make too sharp for a large ligand. Any other, and NH3, is raised by the layer's spreading pressure times its van der Waals footprint, and if it's volatile by at most its binding. Any attraction in DFT's layers is left out, unless single atoms gather into islands. A gas with a calculated vapour pressure counts as volatile above 1e-4 Pa, a sharp switch that can itself start or stop the growth. Only this cycle's own layers lend their curves, so another cycle on this face may crowd the same fragment differently. A molecule that may lie on top of the layer takes almost no room, so one that evaporates slowly can pile up past a layer. A metal complex's saddle is raised as its reactants are, and any other by the mean of its two sides. There are no hydrogen bonds between unlike species, so NH3 and H2O are hindered too much. In 5678 of our rev-vdW-DF2 calculations of a fragment or a saddle in a layer of another, made after this rule was chosen, the mean rise was 0.52 eV, and 0.80 eV by this rule, whose mean error was 0.50 eV (77% of the rises' mean size). 40% of those layers were of O, CO, Cl or F, and 75% on pure metals. A full layer can jam, since a step's products need their whole size in it, which can give a false lack of growth. Growth can be very sensitive to those sizes: making one residue 7% smaller cut one cycle's a hundredfold, and giving fragments that differ only in H their own sizes, in place of one, moved some onsets by over 200 K, in several functionals alike. The model also assumes that H crowds only H, that bare metal atoms crowd only each other, that a co-reactant's own O, N, halogen, Si, B, Al or Zn species crowd only each other (but for O beside a halide or oxide precursor), and that all the rest crowd each other. In DFT's layers those groups do crowd each other. The assumption stands in for a real layer's defects and for reactions on top of it, so the groups' amounts can add up to more than a real face holds. One further run has a single group. Where a layer was calculated in two cells, and its lone fragment binds more strongly in the wider one than in the narrower, that gain is left out, as is any smaller repulsion."}, "checks_against_measurements": ["This model missed our pass mark against published processes (70% of each outcome right, and temperatures within 50 K, better than guessing their median and 75% in order). So did an earlier version, whose cases guided its changes. It ran at its own doses, on flat faces, and is fitted to no case, but wasn't built blind to any. Growth counted, self-limited or not, at any temperature that the paper tried, unless one foreign solid stayed favoured. The figures are rev-vdW-DF2's. Its new cases are too few for a pass. Of 6 processes that grew the metal, it grew it in 3, but all of those are just old cases with one more dose. In 6 that grew an oxide or a nitride, it grew no metal, but nothing else either. For 7 precursors, its temperatures of decomposition were a mean 219 K from the published ones (42% of the absolute temperature; +162 K with its sign), or 120 K (23%; +40 K) if their carbon can become graphite, against 85 K for guessing their median. Many of the published ones are only upper bounds, and one is disputed. On the old cases, which are no test of the changes, it grew the metal in 19 of the 24 that did (RPBE in 4, and rev-vdW-DF2 in 2 if every adsorbate crowds every other), and wrongly in 3 of the 11 that didn't. It was off by 78 K (16%; +58 K) in 18 lowest reported temperatures of growth, against 47 K for guessing, and by 267 K (50%; +255 K) in 8 of decomposition, or 126 K (24%; +37 K) with graphite, against 86 K. Temperatures outside 50 to 650 °C count as those ends, and without graphite 9 of the 15 precursors didn't decompose below 650 °C. Most of the processes that grew the metal burn the ligands of Ru, Rh or Ir, and none confirms the model's growth from a chloride, or of a silicide or an aluminide.", "Against the tabulated enthalpies of 26 whole reactions of 12 precursors (halides, carbonyls and RuO₄), for each molecule of precursor, the mean absolute error was 1.57 eV (47% of the mean size) in rev-vdW-DF2, 1.59 (47%) in r²SCAN+rVV10, 1.94 (57%) in optB88-vdW and 1.76 (52%) in RPBE. Every one was too far uphill in every method, so the methods' spread doesn't show this error. VASP repeated three of them in all but RPBE, and was a further 0.05 to 0.36 eV uphill (2% to 13% of the error). In rev-vdW-DF2, 93 differences between them of over 0.3 eV (5.1 on average) were 15% off, and 95% had the right sign. So rev-vdW-DF2 missed our pass mark (0.5 eV and 15%). For 3 that burn two precursors' ligands, the mean absolute error was 5.53 eV (8.9% of the mean size) in rev-vdW-DF2, 4.46 (7.1%) in r²SCAN+rVV10, 5.67 (9.1%) in optB88-vdW and 4.88 (7.8%) in RPBE. So rev-vdW-DF2 missed our pass mark (the same).", "Against 15 barriers of small molecules on Ru, Rh, Ir and NiAl, derived from measurements (three are those of functionals that match molecular beams, one of them RPBE), the mean absolute error was 0.41 eV (46% of the mean size) in rev-vdW-DF2, 0.50 (55%) in r²SCAN+rVV10, 0.35 (39%) in optB88-vdW and 0.16 (18%) in RPBE. On average rev-vdW-DF2 put the 7 from the gas 0.56 eV (77%) too low, the 5 splittings on the surface 0.29 eV (31%) too low and the 3 recombinations 0.28 eV (22%) too high. In rev-vdW-DF2, 29 differences between them of over 0.2 eV (0.87 on average) were 58% off, and 86% had the right sign. So rev-vdW-DF2 missed our pass mark (0.2 eV and 25%, with differences under 50% off and 85% right in sign). RPBE met it. Trends between faces are barely tested. No measured case had a halogen, a precursor or a large ligand, or was on Mo or a silicide.", "Against 9 binding energies of H, O and small molecules on Ru, Rh and Ir, derived from measurements, the mean absolute error was 0.33 eV (29% of the mean size) in rev-vdW-DF2, 0.49 (43%) in r²SCAN+rVV10, 0.33 (29%) in optB88-vdW and 0.29 (25%) in RPBE. In rev-vdW-DF2, all of them were too strong. RPBE's error is mostly that of NH₃ and two alkanes, which it binds too weakly or not at all. In rev-vdW-DF2, 7 differences between them of over 0.2 eV (0.61 on average) were 25% off, and 100% had the right sign. So rev-vdW-DF2 missed our pass mark (0.2 eV and 25%, with differences under 50% off and 85% right in sign). Trends between faces are barely tested. No measured case had a halogen, a precursor or a large ligand, or was on Mo or a compound."], "this_network": {"fragments": 83, "steps": {"with a saddle": 140, "with no saddle on their lowest proposed path": 1, "with an estimated top": 1}, "layers": 17}, "how_steps_are_given": "Each functional's list is the reaction energy and the barrier (electronic, in eV), and log10 of the rate constant per second at 200, 300 and 400 °C. All are for the bare face, and count from reactants that lie apart, so crowding changes them. A rate is the constant times each reactant's coverage, and a landing's is for one site at its dose's pressure. The bonds and the prefactor are rev-vdW-DF2's, and the prefactor goes with the electronic barrier at 300 °C. The lists of fastest steps rank only scissions, chosen transfers and desorption, and not additions or most other reverse steps, which may be faster.", "cycle": {"simulation": "rev-vdW-DF2's at 375 °C", "outcome": "self-limited growth, with solid C favoured", "its last cycle's balance for each Ru atom, to two figures, without traces but with side reactions, which an endless supply of gas can make huge": "Ru(Me-amd)2(CO)2(g) + 1.1e+06 NH3(g) → Ru(s) + 2 CH3NC(CH3)NCH2(g) + 0.17 HCN(g) + 2 CO(g) + 1.6e+06 H2(g) + 540000 N2(g)", "doubt": "For its gases to leave at 375 °C, the model's crowding has to weaken their binding: CH3NC(CH3)NCH2's by at least 1.1 eV. On a real face they may stay, or react in another way.", "route": "One closed route along that cycle's net flows, for one unit of Ru. Others run beside it, so its net reaction needn't be the balance. On balance this route takes up no NH3.", "net": {"reaction": "Ru(Me-amd)2(CO)2(g) → Ru(s) + 2 CH3NC(CH3)NCH2(g) + 2 CO(g) + H2(g)", "electronic energy, and free energy at 200, 300 and 400 °C with each gas at 1 bar, in eV": {"rev-vdW-DF2": [4.64, 1.37, 0.79, 0.21], "r²SCAN+rVV10": [5.06, 1.79, 1.21, 0.63], "optB88-vdW": [4.64, 1.37, 0.79, 0.21], "RPBE": [3.76, 0.49, -0.09, -0.67]}, "agreement": "The functionals disagree on the sign at 300 °C, where they differ by up to 1.30 eV, or 181% of its mean size.", "by_other_methods": {"about": "Enthalpy at 298 K, partly from measurement. The gases and the solid's free atoms are in each method, in Gaussians, with rev-vdW-DF2's vibrations. The atoms condense by their elements' measured enthalpies of sublimation (CRC Handbook, 2000), and a compound forms from its elements in rev-vdW-DF2. It has no spin–orbit coupling, whose lowering of a heavy atom would put deposition further downhill. No rate or simulation uses it. Against the tabulated enthalpies of 12 reductions of gaseous halides and oxides by H₂, the mean absolute error was 0.46 eV (20% of the mean size) in ωB97M-V, 0.55 (23%) in ωB97M(2) and 0.35 (15%) in CCSD(T). So ωB97M-V missed our pass mark (0.5 eV and 15%). On the 26 reactions by which the slabs' methods were checked, the mean absolute error was 0.72 eV (21% of the mean size) in ωB97M-V, 0.85 (25%) in ωB97M(2) and 0.32 (9.4%) in CCSD(T). On the 3 that burn ligands, the mean absolute error was 1.68 eV (2.7% of the mean size) in ωB97M-V, 1.68 (2.7%) in ωB97M(2) and 0.32 (2.1%) in CCSD(T) (on the 1 that gave a value). No scored case had Rh or Ir.", "enthalpy_at_25_°C_eV": {"CCSD(T)": 3.5, "ωB97M-V": 3.1, "ωB97M(2)": 3.92}}}, "doses": [{"dose": "Ru(Me-amd)2(CO)2", "sum": "Ru(Me-amd)2(CO)2(g) → Ru(s) + 2 CH3NC(CH3)NCH2(g) + 2 CO(g) + H2(g)", "steps": [{"step": "Ru(Me-amd)2(CO)2(g) → Ru(Me-amd)2(CO)2*", "rev-vdW-DF2": [-5.67, 0.0, 3.6, 3.6, 3.6], "r²SCAN+rVV10": [-6.44, 0.0, 3.6, 3.6, 3.6], "optB88-vdW": [-5.54, 0.0, 3.6, 3.6, 3.6], "RPBE": [-1.88, 0.0, 3.6, 3.6, 3.6]}, {"step": "Ru(Me-amd)2(CO)2* → Ru(Me-amd)(CO)2* + Me-amd*", "rev-vdW-DF2": [-1.55, 0.14, 11.5, 11.8, 12.0], "r²SCAN+rVV10": [-1.64, 0.12, 11.8, 12.0, 12.2], "optB88-vdW": [-1.56, 0.08, 12.2, 12.4, 12.5], "RPBE": [-2.07, 0.04, 12.5, 12.6, 12.7], "bonds_at_the_saddle": "Ru–N 2.56 Å", "log10_prefactor": 13.0}, {"step": "Ru(Me-amd)(CO)2* → Ru(Me-amd)(CO)* + CO*", "rev-vdW-DF2": [-0.17, 0.08, 12.0, 12.2, 12.3], "r²SCAN+rVV10": [-0.22, 0.09, 11.8, 12.0, 12.2], "optB88-vdW": [-0.1, 0.04, 12.4, 12.5, 12.6], "RPBE": [-0.2, 0.0, 13.0, 13.1, 13.1], "bonds_at_the_saddle": "Ru–C 2.26 Å", "log10_prefactor": 12.9}, {"step": "Ru(Me-amd)(CO)* → Ru(Me-amd)* + CO*", "rev-vdW-DF2": [-0.17, 0.15, 11.4, 11.6, 11.8], "r²SCAN+rVV10": [-0.23, 0.21, 10.7, 11.1, 11.4], "optB88-vdW": [-0.09, 0.1, 11.9, 12.1, 12.2], "RPBE": [0.1, 0.1, 11.6, 11.8, 12.0], "bonds_at_the_saddle": "Ru–C 2.36 Å", "log10_prefactor": 12.9}, {"step": "Ru(Me-amd)* → Ru* + Me-amd*", "note": "Its lowest proposed path had no saddle. Any further barrier is the height of a pose on that path over the lowest one.", "rev-vdW-DF2": [-0.16, 0.25, 11.0, 11.6, 12.0], "r²SCAN+rVV10": [-0.18, 0.3, 10.6, 11.2, 11.6], "optB88-vdW": [-0.17, 0.22, 11.4, 11.8, 12.2], "RPBE": [-0.17, 0.13, 12.4, 12.7, 12.9], "log10_prefactor": 13.8}, {"step": "Me-amd* → CH3NC(CH3)NCH2* + H*", "times": "2", "rev-vdW-DF2": [-0.16, 0.67, 7.3, 8.3, 9.0], "r²SCAN+rVV10": [-0.19, 0.7, 7.0, 8.1, 8.8], "optB88-vdW": [-0.1, 0.77, 6.3, 7.5, 8.3], "RPBE": [-0.09, 0.85, 5.5, 6.8, 7.7], "bonds_at_the_saddle": "C–H 1.54 Å", "log10_prefactor": 14.2}, {"step": "CH3NC(CH3)NCH2* → CH3NC(CH3)NCH2(g)", "times": "2", "rev-vdW-DF2": [3.74, 3.74, -20.5, -13.6, -8.9], "r²SCAN+rVV10": [4.12, 4.12, -24.5, -17.0, -11.7], "optB88-vdW": [3.71, 3.71, -20.1, -13.4, -8.6], "RPBE": [2.32, 2.32, -5.3, -1.1, 1.8], "log10_prefactor": 19.2}, {"step": "CO* → CO(g)", "times": "2", "rev-vdW-DF2": [2.17, 2.17, -6.0, -2.1, 0.7], "r²SCAN+rVV10": [2.4, 2.4, -8.5, -4.1, -1.1], "optB88-vdW": [2.03, 2.03, -4.6, -0.9, 1.7], "RPBE": [1.42, 1.42, 2.0, 4.5, 6.3], "log10_prefactor": 17.0}, {"step": "2 H* → H2*, with no saddle by assumption", "note": "Many starts of H2* fell apart as they relaxed on the learned potential PET-MAD, so the simulation lets it split and rejoin with no saddle, beside any path that has one. DFT didn't test that.", "reaction_energy_eV": {"rev-vdW-DF2": 0.68, "r²SCAN+rVV10": 0.75, "optB88-vdW": 0.67, "RPBE": 0.64}}, {"step": "H2* → H2(g)", "rev-vdW-DF2": [0.61, 0.61, 7.9, 9.0, 9.7], "r²SCAN+rVV10": [0.76, 0.76, 6.3, 7.6, 8.5], "optB88-vdW": [0.55, 0.55, 8.5, 9.5, 10.1], "RPBE": [0.41, 0.41, 10.0, 10.7, 11.1], "log10_prefactor": 14.3}, {"step": "Ru* → Ru(s)", "reaction_energy_eV": {"rev-vdW-DF2": -0.42, "r²SCAN+rVV10": -0.42, "optB88-vdW": -0.39, "RPBE": -0.36}}]}]}, "competing_reactions": {"fastest_steps_of_each_reactant_and_ligand": {"Ru(Me-amd)2(CO)2*": [{"step": "Ru(Me-amd)2(CO)2* → Ru(Me-amd)(CO)2* + Me-amd*", "values": "as above"}, {"step": "Ru(Me-amd)2(CO)2* → Ru(Me-amd)2(CO)* + CO*", "note": "Its top is the highest of several saddles.", "rev-vdW-DF2": [-1.06, 0.45, 8.1, 8.9, 9.5], "r²SCAN+rVV10": [-1.11, 0.54, 7.1, 8.1, 8.8], "optB88-vdW": [-1.07, 0.48, 7.8, 8.7, 9.3], "RPBE": [-1.18, 0.49, 7.6, 8.5, 9.2], "bonds_at_the_saddle": "Ru–C 3.23 Å", "log10_prefactor": 12.9}, {"step": "Ru(Me-amd)2(CO)2* → Ru(CH3NC(CH3)NCH2)(Me-amd)(CO)2* + H*", "note": "Its top is the highest of several saddles.", "rev-vdW-DF2": [-0.29, 0.73, 7.2, 8.3, 9.1], "r²SCAN+rVV10": [-0.34, 0.82, 6.3, 7.6, 8.5], "optB88-vdW": [-0.24, 0.87, 5.8, 7.1, 8.1], "RPBE": [-0.15, 0.93, 5.2, 6.6, 7.7], "bonds_at_the_saddle": "C–H 1.58 Å", "log10_prefactor": 14.8}, {"step": "Ru(Me-amd)2(CO)2* → Ru(Me-amd)2(CO)2(g)", "rev-vdW-DF2": [5.67, 5.67, -35.4, -24.9, -17.5], "r²SCAN+rVV10": [6.44, 6.44, -43.6, -31.6, -23.3], "optB88-vdW": [5.54, 5.54, -34.1, -23.8, -16.6], "RPBE": [1.88, 1.88, 4.9, 8.4, 10.8], "log10_prefactor": 25.0}], "NH3*": [{"step": "NH3* + N* → NH2* + NH*", "rev-vdW-DF2": [-0.33, 0.78, 5.1, 6.3, 7.1], "r²SCAN+rVV10": [-0.29, 0.82, 4.7, 5.9, 6.8], "optB88-vdW": [-0.29, 0.83, 4.6, 5.9, 6.7], "RPBE": [-0.27, 0.97, 3.1, 4.6, 5.7], "bonds_at_the_saddle": "N–H 1.21 Å, N–H 1.41 Å", "log10_prefactor": 13.1}, {"step": "NH3* → NH2* + H*", "rev-vdW-DF2": [-0.58, 0.84, 4.9, 6.2, 7.1], "r²SCAN+rVV10": [-0.64, 0.86, 4.7, 6.0, 6.9], "optB88-vdW": [-0.56, 0.89, 4.4, 5.8, 6.8], "RPBE": [-0.51, 0.94, 3.9, 5.3, 6.4], "bonds_at_the_saddle": "N–H 1.43 Å", "log10_prefactor": 13.6}, {"step": "Me-amd* + NH3* → HMe-amd* + NH2*", "rev-vdW-DF2": [-0.18, 0.85, 3.8, 5.1, 6.1], "r²SCAN+rVV10": [-0.15, 0.93, 2.9, 4.4, 5.4], "optB88-vdW": [-0.11, 0.88, 3.5, 4.9, 5.8], "RPBE": [0.11, 1.01, 2.1, 3.7, 4.9], "bonds_at_the_saddle": "N–H 1.36 Å, N–H 1.25 Å", "log10_prefactor": 12.6}, {"step": "NH3* → NH3(g)", "rev-vdW-DF2": [1.35, 1.35, 1.7, 4.0, 5.6], "r²SCAN+rVV10": [1.48, 1.48, 0.3, 2.8, 4.6], "optB88-vdW": [1.33, 1.33, 1.9, 4.1, 5.7], "RPBE": [0.85, 0.85, 7.1, 8.4, 9.3], "log10_prefactor": 15.8}], "Me-amd*": [{"step": "Me-amd* → CH3NC(CH3)NCH2* + H*", "values": "as above"}, {"step": "Me-amd* + NH3* → HMe-amd* + NH2*", "values": "as above"}], "CO*": [{"step": "CO* → C* + O*", "rev-vdW-DF2": [-0.33, 0.89, 3.5, 5.1, 6.2], "r²SCAN+rVV10": [-0.4, 0.94, 3.0, 4.7, 5.9], "optB88-vdW": [-0.28, 0.9, 3.3, 5.0, 6.1], "RPBE": [-0.35, 0.93, 3.1, 4.8, 6.0], "bonds_at_the_saddle": "C–O 1.93 Å", "log10_prefactor": 13.0}, {"step": "CO* → CO(g)", "values": "as above"}]}, "the_precursor_alone": {"about": "One dose and purge of the precursor on the clean face at 400 °C, in rev-vdW-DF2's simulation.", "gases_given_off_less_taken_up_per_nm2": {"H2(g)": 35, "CO(g)": 20, "HCN(g)": 17, "CH3NC(CH3)NCH2(g)": 11, "Ru(Me-amd)2(CO)2(g)": -9.9, "N2(g)": 0.1, "CO2(g)": 0.014}, "left_on_each_nm2": {"C2*": 8.6}, "doubt": "For its gases to leave at 400 °C, the model's crowding has to weaken their binding: CH3NC(CH3)NCH2's by at least 1.1 eV. On a real face they may stay, or react in another way.", "one_of_its_routes": "Ru(Me-amd)2(CO)2(g) → Ru(s) + 2 CH3NC(CH3)NCH2(g) + 2 CO(g) + H2(g)", "steps": [{"step": "Ru(Me-amd)2(CO)2(g) → Ru(Me-amd)2(CO)2*", "values": "as above"}, {"step": "Ru(Me-amd)2(CO)2* → Ru(Me-amd)(CO)2* + Me-amd*", "values": "as above"}, {"step": "Ru(Me-amd)(CO)2* → Ru(Me-amd)(CO)* + CO*", "values": "as above"}, {"step": "Ru(Me-amd)(CO)* → Ru(Me-amd)* + CO*", "values": "as above"}, {"step": "Ru(Me-amd)* → Ru* + Me-amd*", "values": "as above"}, {"step": "Me-amd* → CH3NC(CH3)NCH2* + H*", "times": "2", "values": "as above"}, {"step": "CH3NC(CH3)NCH2* → CH3NC(CH3)NCH2(g)", "times": "2", "values": "as above"}, {"step": "CO* → CO(g)", "times": "2", "values": "as above"}, {"step": "2 H* → H2*, with no saddle by assumption", "values": "as above"}, {"step": "H2* → H2(g)", "values": "as above"}, {"step": "Ru* → Ru(s)", "values": "as above"}]}, "by_thermodynamics": {"about": "Each reactant's most favourable overall reaction by itself or with the film, whatever its rate, among the calculated solids and this network's gases, by rev-vdW-DF2's free energy at 300 °C.", "Ru(Me-amd)2(CO)2": {"reaction": "Ru(Me-amd)2(CO)2(g) → Ru(s) + 9/2 C(s) + CO2(g) + 2 N2(g) + 9/2 CH4(g)", "electronic energy, and free energy at 200, 300 and 400 °C with each gas at 1 bar, in eV": {"rev-vdW-DF2": [-3.36, -7.7, -8.5, -9.28], "r²SCAN+rVV10": [-3.4, -7.74, -8.54, -9.33], "optB88-vdW": [-3.38, -7.72, -8.52, -9.3], "RPBE": [-4.24, -8.58, -9.38, -10.17]}, "agreement": "The functionals agree on the sign at 300 °C, where they differ by up to 0.88 eV, or 10% of its mean size."}, "NH3": {"reaction": "NH3(g) → 3/2 H2(g) + 1/2 N2(g)", "electronic energy, and free energy at 200, 300 and 400 °C with each gas at 1 bar, in eV": {"rev-vdW-DF2": [0.84, -0.01, -0.12, -0.24], "r²SCAN+rVV10": [0.99, 0.14, 0.03, -0.09], "optB88-vdW": [0.77, -0.08, -0.19, -0.31], "RPBE": [0.8, -0.05, -0.16, -0.28]}, "agreement": "The functionals disagree on the sign at 300 °C, where they differ by up to 0.22 eV, or 176% of its mean size."}}, "decomposition_in_the_gas": {"method": "Single points in Gaussian bases in our DFT code, on PBE0-D3(BJ) structures, for the single steps that a search with the learned potential OrbMol-v2 found likeliest. Saddles have transition-state theory's rates, and bonds that break without one a ceiling, from rejoining at every collision. The rates are for 10 Pa of the vapour in 100 Pa of N2, and are forward ones alone, so less is lost where the products rejoin. Surfaces, chains and routes of several steps aren't counted, and can be far faster. Against 5 measured rates of silanes' and aluminium alkyls' eliminations at high pressure, the rates were off by a mean factor of 18.1 in ωB97M-V, 19.8 in PBE0-D3(BJ) and 86.0 in r²SCAN-D4. As free-energy barriers, in ωB97M-V, 8 differences between them of over 0.2 eV (0.68 on average) were 29% off, and 100% had the right sign. So ωB97M-V missed our pass mark (tenfold, with differences under 50% off and 85% right in sign). No transition metal's rate was checked, nor the slowing at low pressure. These rates aren't in the simulation.", "Ru(Me-amd)2(CO)2": {"fastest_at_400_°C": "Ru(Me-amd)2(CO)2 → Ru(Me-amd)2(CO) + CO", "log10 of a ceiling on the calculated channels' forward rate per second at 200, 300 and 400 °C": {"ωB97M-V": [0.5, 3.6, 5.7], "PBE0-D3(BJ)": [-1.7, 1.6, 4.0], "r²SCAN-D4": [-1.7, 2.1, 3.8], "ωB97M(2)": [-1.5, 2.0, 4.4], "CCSD(T)": [-0.5, 2.7, 5.0]}}, "NH3": {"fastest_at_400_°C": "NH3 → NH2 + H", "log10 of a ceiling on the calculated channels' forward rate per second at 200, 300 and 400 °C": {"ωB97M-V": [-38.2, -29.6, -23.6], "PBE0-D3(BJ)": [-36.8, -28.6, -22.7], "r²SCAN-D4": [-36.3, -28.1, -22.3], "ωB97M(2)": [-38.4, -29.8, -23.8], "CCSD(T)": [-37.9, -29.4, -23.5]}}}}, "simulated_growth": {"about": "Simulated every 25 °C. Growth is the metal's atoms a nm² in the last cycle, and counts from 0.15. It's unlimited, as in chemical vapour deposition, if it's over 30 or if a dose of the precursor by itself still deposits over a quarter as much after 200 to 1,900 s of it, on the shared steps, which lack any traps or routes that this cycle's add. That deposit may then still be changing, by tenfold or more. What one reactant deposits otherwise is named at about that share, and etching is a net loss of the metal. Such rates assume an endless supply of gas. Self-limited growth needn't be saturated, since the cycle may clear the residues that stop a reactant by itself. A window is where growth is self-limited, the metal's share of the deposit is within 9 at.% of the film's, the precursor doesn't go on depositing with its residues, and no foreign solid is named. One is named only if it's favoured at the end of every dose (in unlimited growth, of the precursor's), among the elements and the incomplete set of compounds, nearly all binary, that were calculated. The face also has to hold over one atom a nm² of each of its foreign elements, even if only in whole ligands, so a solid may be favoured within a window too. Of several, the one that gains most for each of its atoms is named, though another may be more stable. Where the cycles swing, and no solid passes that test in all of them, one that passes it in over half of them is named. All four functionals put every checked deposition from a halide, a carbonyl or RuO4 too far uphill, by about half of its enthalpy's mean size, so a lack of growth, or etching, may be false even where they agree.", "doubt": "In the model all sites are alike, and each fragment and top has the best place that was found, so on this face every site can act as the step's edge, and the terraces have no paths of their own. As the precursor lands, a ligand already lets go of much of its hold on the metal, so its binding includes that, and its first barriers aren't those of the whole molecule. Whether a search finds such a form is partly chance, and can make similar precursors' binding differ by over 2 eV. The precursor's carbon has no sink in the model's main runs, so any that stays shuts the face, and limits the growth by assumption. A lack of deposition by the precursor alone, or a window's upper end, is therefore no sign that it's stable. In the other limit, if its carbon can also become graphite with no barrier, which may be too easy, the precursor alone first goes on depositing at 125 °C in rev-vdW-DF2. Only bare C atoms and chains become graphite, so any other fragments can jam the face, and delay that by over 100 K. Growth counts as self-limited at 375 to 650 °C in rev-vdW-DF2; 75 to 125 and 325 to 650 °C in optB88-vdW; 275 to 650 °C in RPBE, though it's unlimited at a lower temperature. Only thresholds tell the two apart, so it may still rise in step with the dose. At 125 °C in optB88-vdW the cycles don't settle, but swing, and their mean is given. Such swings need the model's uniform layer, and may not be real.", "rev-vdW-DF2": {"outcomes": {"50 °C": "no growth of Ru, with solid C favoured", "75 to 100 °C": "self-limited growth, with solid C favoured", "125 °C": "unlimited growth, with solid C favoured", "150 to 350 °C": "no growth of Ru, with solid C favoured", "375 to 425 °C": "self-limited growth, with solid C favoured", "450 to 650 °C": "self-limited growth"}, "°C": [100, 150, 200, 250, 300, 350, 400], "Ru in a cycle": [0.16, 0.0052, 0, 0.0074, 0.034, 0.12, 0.54], "Ru from the precursor alone, with no sink for its carbon": [0.029, 0.012, 0.0051, 0.007, 0.012, 0.015, 0.028], "Ru from the precursor alone, if its residues can form solids, and its carbon graphite, with no barrier": [0.067, 5.2, 15, 44, 110, 280, 640], "still_changing_in_the_last_cycle": "50 to 150 °C", "earlier_cycles_that_did_grow_where_the_last_doesn't,_if_ten_or_more": {"50 °C": 23, "150 °C": 42, "175 °C": 18, "200 °C": 12}, "C left in broken ligands by its first dose": [10, 11, 12, 16, 17, 17, 17], "at_50_°C_where_the_cycles_give_no_growth": {"left_on_each_nm2": {"H*": 6.0, "NH*": 4.5, "CH3CNC*": 2.7, "CN*": 2.2}, "most_limiting_step": "HCN* → HCN(g), in the dose and purge of NH3. Its barrier on the bare face is 2.68 eV. Made ten times faster both ways, it raises the growth a few cycles later from 0.028 to 0.056, the most of 18 tried that pile up no residue. Over the last 20 of 200 more cycles the mean growth is 0.044 with that haste, and 0.026 without."}}, "r²SCAN+rVV10": {"outcomes": {"50 to 400 °C": "no growth of Ru, with solid C favoured", "425 to 450 °C": "self-limited growth, with solid C favoured", "475 to 650 °C": "self-limited growth"}, "°C": [100, 150, 200, 250, 300, 350, 400], "Ru in a cycle": [0.042, 0.065, 0, 0, 0.0053, 0.04, 0.14], "Ru from the precursor alone, with no sink for its carbon": [0, 0.027, 0.0097, 0, 0, 0, 0], "Ru from the precursor alone, if its residues can form solids, and its carbon graphite, with no barrier": [0, 0.17, 13, 38, 130, 350, 860], "still_changing_in_the_last_cycle": "100 and 150 to 175 °C", "earlier_cycles_that_did_grow_where_the_last_doesn't,_if_ten_or_more": {"125 °C": 14, "150 °C": 34, "175 °C": 30, "200 °C": 11}, "C left in broken ligands by its first dose": [10, 11, 12, 17, 18, 18, 18], "at_400_°C_where_the_cycles_give_no_growth": {"left_on_each_nm2": {"C2*": 8.9, "N*": 1.1}, "most_limiting_step": "CH3NC(CH3)NCH2* → CH3NC(CH3)NCH2(g), in the dose and purge of Ru(Me-amd)2(CO)2. Its barrier on the bare face is 4.12 eV. Made ten times faster both ways, it raises the growth a few cycles later from 0.14 to 0.6, the most of 40 tried that pile up no residue. Over the last 20 of 200 more cycles the mean growth is 0.6 with that haste, and 0.14 without."}}, "optB88-vdW": {"outcomes": {"50 °C": "unlimited growth, with solid C favoured", "75 to 125 °C": "self-limited growth, with solid C favoured", "150 to 300 °C": "no growth of Ru, with solid C favoured", "325 to 425 °C": "self-limited growth, with solid C favoured", "450 to 650 °C": "self-limited growth"}, "°C": [100, 150, 200, 250, 300, 350, 400], "Ru in a cycle": [0.19, 0.014, 0.016, 0.047, 0.11, 0.47, 2.0], "Ru from the precursor alone, with no sink for its carbon": [0, 0, 0.017, 0.017, 0.023, 0.023, 0.029], "Ru from the precursor alone, if its residues can form solids, and its carbon graphite, with no barrier": [0, 0, 110, 700, 3100, 8400, 18000], "still_changing_in_the_last_cycle": "50 to 75, 150 and 225 to 250 °C", "earlier_cycles_that_did_grow_where_the_last_doesn't,_if_ten_or_more": {"150 °C": 33, "175 °C": 14, "200 °C": 11, "225 °C": 14, "250 °C": 13, "275 °C": 10}, "where_the_layer_swings_from_cycle_to_cycle_so_that_the_last_ones'_mean_is_given": "125 °C", "C left in broken ligands by its first dose": [10, 14, 17, 18, 18, 17, 17]}, "RPBE": {"outcomes": {"50 °C": "no growth of Ru, with solid C favoured", "75 to 100 °C": "no growth of Ru", "125 to 175 °C": "unlimited growth", "200 to 250 °C": "unlimited growth, with solid C favoured", "275 to 650 °C": "self-limited growth"}, "°C": [100, 150, 200, 250, 300, 350, 400], "Ru in a cycle": [0.062, 0.3, 2.0, 6.5, 1.5, 4.9, 10], "Ru from the precursor alone, with no sink for its carbon": [0.059, 0.75, 1.9, 1.9, 0.2, 0.12, 0.086], "Ru from the precursor alone, if its residues can form solids, and its carbon graphite, with no barrier": [0.06, 1.4, 5.0, 21, 9.0, 0.61, 0.086], "still_changing_in_the_last_cycle": "125 to 200 and 250 to 300 °C", "C left in broken ligands by its first dose": [12, 11, 3.8, 3.9, 4.1, 4.6, 6.7], "at_100_°C_where_the_cycles_give_no_growth": {"left_on_each_nm2": {"N*": 5.7, "Ru(CH3NC(CH3)NCH2)*": 2.9, "H*": 0.079, "CN*": 0.055}, "most_limiting_step": "Ru(CH3NC(CH3)NCH2)* → Ru* + CH3NC(CH3)NCH2*, in the dose and purge of Ru(Me-amd)2(CO)2. Its barrier on the bare face is 1.08 eV. Made ten times faster both ways, it raises the growth a few cycles later from 0.062 to 0.33, the most of 17 tried that pile up no residue. Over the last 20 of 200 more cycles the mean growth is 0.32 with that haste, and 0.064 without. It makes a bare adatom, which real growth may not need."}}, "rev-vdW-DF2, if every adsorbate crowds every other": {"50 to 100 °C": "unlimited growth, with solid C favoured", "125 to 575 °C": "self-limited growth, with solid C favoured", "600 to 650 °C": "self-limited growth"}}, "one_simulated_cycle": {"about": "Cycle 29 of rev-vdW-DF2's simulation at 375 °C, on each nm². Only the largest amounts are given.", "doses": [{"dose": "Ru(Me-amd)2(CO)2", "gases_given_off_less_taken_up": {"CO(g)": 0.51, "CH3NC(CH3)NCH2(g)": 0.5, "H2(g)": 0.3, "Ru(Me-amd)2(CO)2(g)": -0.26, "N2(g)": 0.035}, "left_after_its_purge": {"C2*": 8.8, "N*": 0.72}}, {"dose": "NH3", "gases_given_off_less_taken_up": {"H2(g)": 420000, "NH3(g)": -280000, "N2(g)": 140000, "HCN(g)": 0.043}, "left_after_its_purge": {"C2*": 8.8, "N*": 0.77}}]}, "simulated_window_up_to_400_°C": {"rev-vdW-DF2": "none", "r²SCAN+rVV10": "none", "optB88-vdW": "none", "RPBE": "275 to 400 °C", "agreement": "The functionals disagree on whether there is one.", "rev-vdW-DF2, if every adsorbate crowds every other": "none", "what the precursor's own deposition leaves of each window if its carbon can also become graphite with no barrier": {"RPBE": "350 to 400 °C"}, "self-limited growth, without the window's other conditions": {"rev-vdW-DF2": "75 to 100 and 375 to 400 °C", "r²SCAN+rVV10": "none", "optB88-vdW": "75 to 125 and 325 to 400 °C", "RPBE": "275 to 400 °C"}}}